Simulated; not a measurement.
{"formula": "NaLi2TlI4", "space_group": "I-42m", "property": "spin–orbit splittings at the band edges", "method": {"name": "r²SCAN with spin–orbit coupling", "program": "dft", "known_error": "In our tests on 11 semiconductors with no atom heavier than tellurium, r²SCAN's split-off energies were typically 5% under the measured ones (in Carrier and Wei, arXiv:cond-mat/0403409), while its gaps are usually too narrow, and its spin splittings have had only one test against measurement (Sakano et al., arXiv:1205.3005)."}, "notes": ["The bands, and so the gap, were made self-consistent with spin–orbit coupling, with no atom moved.", "The ground state's gap with the coupling is from another run, whose band edges were sought in another way.", "Coordinates of k are in the reciprocal axes of the conventional cell.", "The remaining notes are on the crystal's structure and ground state.", "Without spin–orbit coupling, the gap in r²SCAN+rVV10 of a halide of Tl or Pb is typically about 10% too narrow.", "With spin–orbit coupling a gap in r²SCAN+rVV10 is usually too narrow, so it needn't be nearer the real one than the gap without."], "structure": {"cell": {"a": 6.731, "c": 14.261}, "sites": [["Na", "2a", 0, 0, 0], ["Li", "4d", 0, 0.5, 0.25], ["Tl", "2b", 0, 0, 0.5], ["I", "8i", 0.2287, 0.2287, 0.1489]], "relaxed_in": "r²SCAN+rVV10", "starting_structure": "a calculated one from the Alexandria database"}, "values": {"r²SCAN_gap_without_the_coupling_eV": 3.53, "r²SCAN_gap_with_the_coupling_eV": 3.0, "valence_top_at": "near k = (0.37, 0, 0)", "conduction_bottom_at": "near k = (0.04, 0, 1)", "valence_spin_splitting_meV": 60, "conduction_spin_splitting_meV": 25, "conduction_spin_splitting_coefficient_α_eV_Å": 0.33}, "ground_state": {"method": "r²SCAN+rVV10", "program": "dft", "energy_above_hull_meV_per_atom": 104, "magnetic_order": "none"}, "notes_on_the_results": {"notes": ["Without the coupling, the conduction edge at the zone-boundary point k = (0, 0, 1) has three levels within 349 meV. With it, the second pair of levels there lies 598 meV higher than the first, and the third 866 meV higher. The closest fit to one threefold level has a split-off energy of 683 meV. That doesn't count as a value, since levels so far apart may be unrelated, and fit by chance.", "Without the coupling, the valence edge isn't a threefold level that lies clear of the other bands, so it gets no split-off energy.", "Spins at the valence edge: the band's two branches lie 60 meV apart. The edge is a valley away from the k-points at which time reversal makes them meet, so it has no linear coefficient. Of such points the band comes nearest to the edge at the zone-boundary point k = (0.5, 0, 0.5), 42 meV lower, near which its branches part by 2αk, with α of 0.33 eV Å roughly along [1 0 0], 0.22 along [0 1 0], and next to nothing at right angles to both.", "Spins at the conduction edge: the band's two branches lie 25 meV apart. The edge lies 0.039 Å⁻¹ from the zone-boundary point k = (0, 0, 1), where time reversal makes them meet, and 6.4 meV lower than the band there. Near that point they part by 2αk, with a linear coefficient α of 0.33 eV Å across [0 0 1] and next to nothing along it. The spins turn the opposite way to k as k goes round the point, in Dresselhaus's pattern. Their component along any one axis makes up at most 50% of their squared length, with each direction of k weighted by its splitting squared. Rashba's pattern makes up 0% of the spins' squared length, with the same weights."]}, "run_times": {"this_property": ["r²SCAN single point, 2 runs (8 atoms): 8 s (32 k-points) and 14 s (147 k-points) on 4 vCPUs (Intel Xeon).", "r²SCAN single point with band energies, 3 runs (8 atoms, 32 k-points): from 12 s (bands at 30 k-points) to 20 s (bands at 27 k-points) on 4 vCPUs (Intel Xeon), summing to 46 s.", "r²SCAN+SOC single point with band energies (8 atoms, 32 k-points, with a search for the band edges over many further k-points): 19 s on 16 vCPUs (Intel Xeon).", "Together these used 9.6 vCPU-minutes."]}}